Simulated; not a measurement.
{"formula": "YNb2Ni9", "space_group": "R-3m", "property": "electric field gradients and quadrupole couplings", "method": {"name": "r²SCAN", "program": "our DFT code", "known_error": "In our tests on 74 crystals, none a known magnet or with a U, 83 quadrupole couplings lay typically 10% from the measured ones, but small ones can be far off, and in four salts with nearly degenerate d orbitals Fe's Mössbauer splittings were mostly 1.6 to 3 times too large."}, "notes": ["The gradients are for atoms at rest. Vzz is the tensor's principal value of largest size. A coupling is the size of eQVzz/h, for the isotope's tabulated quadrupole moment Q (Stone, IAEA, INDC(NDS)-0833, 2021). A site's number counts its element's sites in the structure's order.", "The gradients are those of the magnetic state, whose order, uneven filling of the orbitals or slight distortion can give a site a gradient or an asymmetry that the structure's symmetry forbids. Where it makes a site's atoms differ, the largest is given. An NQR line leaves out the hyperfine field of that order, which would split it."], "caution": "Some of these results are doubtful; see the notes after them.", "structure": {"cell": {"a": 4.779, "c": 23.432}, "sites": [["Y", "3a", 0, 0, 0], ["Nb", "6c", 0, 0, 0.1425], ["Ni", "3b", 0, 0, 0.5], ["Ni", "6c", 0, 0, 0.3336], ["Ni", "18h", 0.1645, 0.8355, 0.2474]], "relaxed_in": "r²SCAN", "starting_structure": "a calculated one from the Alexandria database"}, "values": {"sites": {"Y": {"Vzz_1e21_V_per_m2": 4.59, "asymmetry": 0.0}, "Nb": {"Vzz_1e21_V_per_m2": 4.2, "asymmetry": 0.0, "Vzz_axis": "along c", "isotope": "93Nb", "quadrupole_coupling_size_MHz": 32.5, "highest_NQR_line_MHz": 5.41}, "Ni1": {"Vzz_1e21_V_per_m2": -0.81, "asymmetry": 0.0, "isotope": "61Ni", "quadrupole_coupling_size_MHz": 3.18, "highest_NQR_line_MHz": 1.59}, "Ni2": {"Vzz_1e21_V_per_m2": 0.5, "asymmetry": 0.0, "isotope": "61Ni", "quadrupole_coupling_size_MHz": 1.96, "highest_NQR_line_MHz": 0.981}, "Ni3": {"Vzz_1e21_V_per_m2": -2.74, "asymmetry": 0.52, "isotope": "61Ni", "quadrupole_coupling_size_MHz": 10.7, "highest_NQR_line_MHz": 5.6}}}, "ground_state": {"method": "r²SCAN", "program": "our DFT code", "energy_above_hull_meV_per_atom": 67, "magnetic_order": "ferromagnetic", "kind_of_order_is_decided_in_this_method": false}, "notes_on_the_results": {"notes": ["By Löwdin's projections, Nb's d orbitals hold 4.37 electrons, and dxy + dx²−y² − (dxz + dyz)/2 − dz² is +0.08, with z along the axis of Vzz. These counts move charge from anions to cations, so they compare only between sites with like neighbours, and to about 0.03 electron. A positive imbalance makes Vzz more positive, but uneven p orbitals, which aren't counted, often outweigh it.", "The gradient at Ni1, Ni2 and Ni3 is less sure than the known error says. In our repeats of gradients over 0.3 × 10²¹ V/m² that passed our other checks, our DFT code's and VASP's sizes differed by over a quarter at 17 of 48 sites of Ni and 12 of 44 of Ir, against 4% of all others.", "At Y, Ni1, Ni2 and Ni3, a coarser mesh of k-points may change the gradient by up to a quarter, or by 0.04 × 10²¹ V/m² where it is small.", "The remaining notes are on the crystal's structure and ground state.", "The magnetic order is undecided, since the lowest states are too close to rank with confidence. DFT often gives a metal weak moments that the real one lacks, so this one's may not be real."]}, "run_times": {"this_property": ["Our DFT code, r²SCAN single point with electric field gradients, 2 runs (12 atoms, spin-polarised): 33 s (784 k-points) and 61 s (1,323 k-points) on 16 vCPUs (AMD EPYC).", "Our DFT code, r²SCAN single point (12 atoms, 784 k-points, spin-polarised): 73 s on 16 vCPUs (Intel Xeon).", "Together these used 45 vCPU-minutes."]}}